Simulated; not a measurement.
{"formula": "CuInTeS", "space_group": "Cc", "property": "surface energy and band edges", "of": {"face": "(1 1 -1)", "terminations": ["half a plane of Cu, with Te at 0.68 Å beneath it as cut", "half a plane of Cu, with Te at 0.43 Å beneath it as cut"]}, "method": {"name": "r²SCAN+rVV10 on a slab", "program": "dft"}, "notes": ["The cut leaves half of one plane on each side, and a face that ends in a whole plane can have very different values.", "The cut breaks 5.2 Cu–Te (2.59 to 2.60 Å), 2.6 Cu–S (2.28 to 2.29 Å) and 2.6 In–Te (2.79 Å) bonds per nm², for the two new faces together.", "The slab's two sides differ, so its energy and stress are their means, and any pair of numbers is in the order of the terminations.", "The slab is bare and stoichiometric. A learned potential (PET-OMat) chose its cut.", "The values leave out spin–orbit coupling.", "The remaining notes are on the crystal's structure and ground state.", "r²SCAN+rVV10 puts Cu's and Ag's filled d levels too high, so such a compound's gap is typically 0.6 to 1.1 eV too narrow, and can close."], "caution": "Some of these results are doubtful; see the notes after them.", "values": {"mean_surface_energy_J_per_m2": null, "ionisation_energy_eV": null, "electron_affinity_eV": null}, "structure": {"cell": {"a": 8.259, "b": 8.261, "c": 7.165, "beta": 125.06}, "sites": [["Cu", "4a", 0, 0.0969, 0], ["In", "4a", 0.0433, 0.3608, 0.5004], ["Te", "4a", 0.379, 0.1437, 0.2488], ["S", "4a", 0.4136, 0.3882, 0.7514]], "relaxed_in": "r²SCAN+rVV10", "starting_structure": "a calculated one from the Open Quantum Materials Database", "slab": {"atoms": 64, "thickness_A": 20.9, "surface_cell": {"a": 7.18, "b": 10.93, "gamma": 77.2}}}, "ground_state": {"method": "r²SCAN+rVV10", "program": "dft", "energy_above_hull_meV_per_atom": 23, "magnetic_order": "none"}, "notes_on_the_results": {"notes": ["As cut, the slab has an electric field inside, from a polar cut or from charge that passes between its sides, and it wasn't relaxed. Another termination of this face needn't have one. Such a field tilts a slab's levels, and makes its energy depend on its thickness. So its figures are unreliable, and none is given as a value."], "on_the_method": {"known_error": "None applies, since it gives no value."}}, "run_times": {"this_property": ["The learned potential PET-OMat, first guess at the structure, which DFT may not use (8 atoms): 8 s on 4 vCPUs (Intel Xeon).", "The learned potential PET-OMat, screening and relaxations of candidate slabs, 3 runs (at most 128 atoms): from 41 s (1 face) to 3.8 min (14 faces) on 16 vCPUs, summing to 5.7 min.", "r²SCAN+rVV10 single point, 16 runs: from 16 s (24 atoms, 9 k-points, cell with vacuum) to 4.9 min (64 atoms, 40 k-points, cell with vacuum) on 16 vCPUs (AMD EPYC), summing to 16 min.", "r²SCAN+rVV10 single point, 5 runs: from 23 s (8 atoms, 140 k-points) to 60 s (24 atoms, 9 k-points, cell with vacuum) on 4 vCPUs (AMD EPYC), summing to 3.2 min.", "r²SCAN+rVV10 relaxation in a fixed cell, 8 runs (16 k-points, cell with vacuum): from 45 s (24 atoms, 6 steps) to 1.8 min (40 atoms, 5 steps) on 16 vCPUs (AMD EPYC), summing to 9.2 min.", "r²SCAN+rVV10 single point with band energies, 4 runs (cell with vacuum): from 82 s (32 atoms, 20 k-points, bands at 29 k-points) to 91 s (40 atoms, 16 k-points, bands at 20 k-points) on 16 vCPUs (AMD EPYC), summing to 5.7 min.", "r²SCAN+rVV10 single point with band energies, 2 runs (8 atoms, bands at 1 k-point): 11 s (75 k-points) and 12 s (100 k-points) on 4 vCPUs (AMD EPYC).", "HSE06 single point with band energies (8 atoms, 75 k-points, bands at 1 k-point): 39 s on 16 vCPUs (AMD EPYC).", "HSE06 single point, 4 runs (24 atoms, 9 k-points, cell with vacuum): 7.4 to 9.8 min each on 16 vCPUs (AMD EPYC), summing to 35 min.", "Together these used 20 vCPU-hours.", "These runs were for 5 cuts of its faces together."]}}